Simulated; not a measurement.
{"formula": "ZrHSCl", "space_group": "R3m", "property": "band gap", "method": {"name": "HSE06, without phonons or spin–orbit coupling, but for the values that name the coupling", "program": "dft", "known_error": "In our tests on 150 semiconductors to which it gave 1 to 4 eV, HSE06 missed the measured gap by 0.3 eV on average, and was up to about 1 eV too narrow in ionic ones."}, "notes": ["HSE06's band edges were sought on its k-mesh, at points where the ground state's bands lie at or near their edges, and where its own levels pointed to a narrower gap. So a place that symmetry doesn't fix is usually taken from those bands, and is only rough.", "In our tests on 16 gaps under 4 eV, HSE06 with the coupling was 0.2 eV narrower than measured on average, and it can be 1 eV narrower in an ionic crystal.", "Coordinates of k are in the reciprocal axes of the conventional cell."], "structure": {"cell": {"a": 3.5, "c": 19.222}, "sites": [["Zr", "3a", 0, 0, 0], ["H", "3a", 0, 0, 0.3382], ["S", "3a", 0, 0, 0.5838], ["Cl", "3a", 0, 0, 0.7595]], "relaxed_in": "r²SCAN+rVV10", "starting_structure": "a calculated one from the Alexandria database"}, "values": {"band_gap_eV": 2.99, "gap_type": "indirect", "valence_top_at": "near k = (0.09, 0.03, 1.31)", "conduction_bottom_at": "near k = (0.17, 0, 0.17)", "least_direct_gap_eV": 3.09, "least_direct_gap_at": "near k = (0.14, 0, 0.25)", "band_gap_with_spin_orbit_eV": 2.94}, "ground_state": {"method": "r²SCAN+rVV10", "program": "dft", "energy_above_hull_meV_per_atom": 0, "band_gap_eV": 2.43, "magnetic_order": "none"}, "notes_on_the_results": {"notes": ["The gap with spin–orbit coupling is HSE06's, less the 0.05 eV that the coupling takes from the gap in r²SCAN on this structure."]}, "run_times": {"this_property": ["HSE06 single point with band energies (4 atoms, 196 k-points, bands at 3 k-points): 9 s on 16 vCPUs (AMD EPYC).", "r²SCAN single point, 2 runs (4 atoms): 4 s (196 k-points) and 6 s (578 k-points) on 4 vCPUs (Intel Xeon).", "r²SCAN single point with band energies, 3 runs (4 atoms, 196 k-points): from 5 s (bands at 38 k-points) to 7 s (bands at 100 k-points) on 4 vCPUs (Intel Xeon), summing to 17 s.", "r²SCAN+SOC single point with band energies (4 atoms, 196 k-points, with a search for the band edges over many further k-points): 16 s on 4 vCPUs (Intel Xeon).", "Together these used 5.3 vCPU-minutes.", "Of these, the runs added for a study of the band edges with spin–orbit coupling (methods run: r²SCAN, r²SCAN+SOC) used 2.9 vCPU-minutes.", "A calculation may also rest on runs that weren't added for it."]}}